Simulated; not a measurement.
{"formula": "Ba2MgPd4Sn3", "space_group": "P-4m2", "property": "optical response and colour of a metal", "method": {"name": "r²SCAN", "program": "dft", "known_error": "In our tests on 21 metals, its reflectance near 633 nm missed the measured one by 4 percentage points in the median, but by 19 to 28 in copper, TiN and AuAl₂, and in an earlier test by 38 in VN."}, "notes": ["The spectrum is that of independent particles, without local fields or spin–orbit coupling. The free electrons' damping isn't calculated, but taken as 0.1 eV. The transitions between bands are smeared by 0.1 eV, and their lifetimes, which would smooth peaks and dips, are left out.", "A reflectance is a flat surface's at normal incidence, and the colour is that of its mirror reflection in daylight. They and ε are means over polarisations. The film is free-standing and has that mean ε, and the sunlight is AM1.5G. The sphere is far smaller than the wavelength, and a value for a range is a mean over photon energy.", "The lowest plasmon is taken as the first energy at which ε₁ rises through zero with an ε₂ under 2, or under 5 if that zero is sharp. The strongest peak of energy loss can lie far higher. Over 8 eV ε₁ often grazes zero, so the plasmon can be many eV wide, and another zero could have counted. Its energy hasn't been tested against measurement."], "structure": {"cell": {"a": 4.731, "c": 10.847}, "sites": [["Ba", "2g", 0, 0.5, 0.2553], ["Mg", "1a", 0, 0, 0], ["Pd", "1c", 0.5, 0.5, 0.5], ["Pd", "1d", 0, 0, 0.5], ["Pd", "2g", 0, 0.5, 0.8724], ["Sn", "1b", 0.5, 0.5, 0], ["Sn", "2g", 0, 0.5, 0.6192]], "relaxed_in": "r²SCAN", "starting_structure": "a calculated one from the Alexandria database"}, "values": {"unscreened_plasma_energy_of_free_electrons_eV": 3.93, "least_unscreened_plasma_energy_over_polarisations_eV": 3.13, "polarisation_of_plasmon_and_onset": "across c", "lowest_plasmon_eV": 11.03, "interband_onset_eV": null, "reflectance_percent": {"450 nm": 36, "550 nm": 59, "633 nm": 58, "650 nm": 58}, "permittivity_at_633_nm": {"ε1": -5.3, "ε2": 11}, "interband_ε2": {"0.5 eV": 74, "0.75 eV": 41, "1 eV": 25, "1.25 eV": 21, "1.5 eV": 18, "2 eV": 11, "3 eV": 6.5, "5 eV": 5.3}, "plasmonic_quality_−ε1/ε2_at_633_nm": 0.47, "colour_CIELAB": {"L*": 80, "a*": -5, "b*": 20, "C*": 20}, "sunlight_absorbed_by_an_opaque_piece_percent": 39, "daylight_through_a_10_nm_film_percent": 42, "width_of_hyperbolic_range_eV": 0.0, "absorption_of_a_small_sphere_in_water_um2_per_um3": {"400 to 700 nm": 32, "700 to 1350 nm": 6.7}, "mean_interband_ε2_from_800_to_2500_nm": 32}, "ground_state": {"method": "r²SCAN", "program": "dft", "energy_above_hull_meV_per_atom": 41, "magnetic_order": "none"}, "notes_on_the_results": {"notes": ["The free electrons' plasma energy is 3.93 eV (4.3 across c and 3.1 along c). The plasmon is given for light polarised across c, where the crystal conducts best. That polarisation's ε₁ first rises through zero at 4.22 eV, but with an ε₂ of 5.0 that is too damped to count as a plasmon. With such a loss a zero counts only if its width is under a fifth of its energy, and this one's width is 2.99 eV. The lowest zero that is sharp, or has little loss, is the plasmon at 11.03 eV.", "For light polarised across c, the ε₂ of the transitions between bands is already over 1 at 0.3 eV, the lowest energy that is looked at, so no onset is given. A clear window, in which it stays under 1 just above the plasmon, is looked for only where the plasmon lies under 5 eV.", "At 633 nm, by axis, ε is −3.0 + 13i across c and −10 + 8.3i along c. Depending on the polarisation, it reflects 51% across c and 70% along c, a contrast of 19 points.", "Between 0.5 and 5 eV, a small sphere of it in water absorbs with its most prominent peak at 2.52 eV, where its cross-section for each volume is 49 μm² per μm³ and ε is −2.8 + 3.7i for the polarisation that absorbs most. By 5 eV that cross-section has risen further, to 70. The sphere's plasmon needs ε₁ near −3.5 and a small ε₂.", "From 4.47 eV to 5.99 eV, ε₁ is negative for one polarisation and positive for another, and that is the widest of several such stretches. But to count as hyperbolic it has to be larger in size than ε₂ in both, and no such range is 0.05 eV wide. Within that stretch it comes nearest at 5.28 eV, where ε is 0.46 + 4.9i across c and −1.1 + 4.9i along c."]}, "run_times": {"this_property": ["r²SCAN single point with independent-particle optics (10 atoms, 256 k-points, 128-point k-mesh for the optics, 174 bands, k·p interpolation between the k-points): 2.5 min on 4 vCPUs (AMD EPYC)."]}}